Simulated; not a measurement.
{"formula": "Ti3Pt4Bi2Sb2", "space_group": "I-42m", "property": "infrared spectrum", "method": {"name": "r²SCAN, from the harmonic vibrations at Γ and the Born charges", "program": "dft", "known_error": "In our tests of r²SCAN on 200 measured infrared and Raman lines of 41 crystals, half of the frequencies were within 1.6% and nine in ten within 7%, soft ones worst, but no intensity was compared with a measurement."}, "notes": ["By symmetry, the optical modes are 3A1 + 2B1, seen in Raman spectra alone; 5B2 + 9E, seen in both Raman and infrared spectra; and 2A2, seen in neither.", "Only a few kinds of bond are examined in naming a mode's motion, so it may also stretch others.", "The lines are at their harmonic, transverse frequencies. Stability away from Γ wasn't calculated. Intensities are areas, averaged over directions and for a mole of the formula as it's written. A relative one has the largest as 100, and is null where symmetry forbids the line. Brackets give the direction of the field that is absorbed. Only the main shares of the kinetic energy are given.", "The values leave out spin–orbit coupling."], "caution": "The crystal's structure or ground state is in some doubt; see the notes after the results.", "structure": {"cell": {"a": 6.258, "c": 12.417}, "sites": [["Ti", "2a", 0, 0, 0], ["Ti", "4d", 0, 0.5, 0.25], ["Pt", "8i", 0.2304, 0.2304, 0.1356], ["Bi", "4c", 0, 0.5, 0], ["Sb", "4e", 0, 0, 0.2688]], "relaxed_in": "r²SCAN", "starting_structure": "a calculated one from the Open Quantum Materials Database"}, "values": {"infrared_active_lines": 14, "strongest_line_cm-1": 228, "its_intensity_km_per_mol": 757, "total_intensity_km_per_mol": 2205, "highest_polar_longitudinal_frequency_cm-1": 264, "lines": [{"frequency_cm-1": 76, "symmetry": "E (⊥ c)", "relative_intensity": 0, "raman_active": true, "kinetic_energy": "Bi 55%, Pt 34%"}, {"frequency_cm-1": 82, "symmetry": "E (⊥ c)", "relative_intensity": 0, "raman_active": true, "kinetic_energy": "Pt 65%, Bi 23%"}, {"frequency_cm-1": 88, "symmetry": "A2", "relative_intensity": null, "raman_active": false, "kinetic_energy": "Bi 51%, Pt 49%"}, {"frequency_cm-1": 95, "symmetry": "A1", "relative_intensity": null, "raman_active": true, "kinetic_energy": "Pt 54%, Sb 46%"}, {"frequency_cm-1": 110, "symmetry": "E (⊥ c)", "relative_intensity": 0, "raman_active": true, "kinetic_energy": "Bi 38%, Pt 37%, Sb 20%", "motion": "stretches Pt–Bi"}, {"frequency_cm-1": 114, "symmetry": "B1", "relative_intensity": null, "raman_active": true, "kinetic_energy": "Pt 99%", "motion": "stretches Pt–Bi"}, {"frequency_cm-1": 118, "symmetry": "B2 (∥ c)", "relative_intensity": 0, "raman_active": true, "kinetic_energy": "Pt 38%, Sb 32%, Bi 25%"}, {"frequency_cm-1": 134, "symmetry": "B2 (∥ c)", "relative_intensity": 9, "raman_active": true, "kinetic_energy": "Pt 61%, Bi 33%"}, {"frequency_cm-1": 134, "symmetry": "E (⊥ c)", "relative_intensity": 12, "raman_active": true, "kinetic_energy": "Bi 47%, Pt 43%", "motion": "stretches Pt–Bi"}, {"frequency_cm-1": 136, "symmetry": "A1", "relative_intensity": null, "raman_active": true, "kinetic_energy": "Pt 98%"}, {"frequency_cm-1": 156, "symmetry": "A2", "relative_intensity": null, "raman_active": false, "kinetic_energy": "Pt 51%, Bi 49%", "motion": "stretches Pt–Bi"}, {"frequency_cm-1": 164, "symmetry": "E (⊥ c)", "relative_intensity": 2, "raman_active": true, "kinetic_energy": "Sb 54%, Ti 22%, Pt 19%", "motion": "stretches Pt–Sb"}, {"frequency_cm-1": 169, "symmetry": "B2 (∥ c)", "relative_intensity": 13, "raman_active": true, "kinetic_energy": "Sb 45%, Pt 39%", "motion": "stretches Pt–Sb"}, {"frequency_cm-1": 179, "symmetry": "A1", "relative_intensity": null, "raman_active": true, "kinetic_energy": "Sb 52%, Pt 48%", "motion": "stretches Pt–Sb"}, {"frequency_cm-1": 186, "symmetry": "E (⊥ c)", "relative_intensity": 65, "raman_active": true, "kinetic_energy": "Sb 55%, Pt 37%", "motion": "stretches Pt–Sb"}, {"frequency_cm-1": 218, "symmetry": "B2 (∥ c)", "relative_intensity": 53, "raman_active": true, "kinetic_energy": "Ti 90%"}, {"frequency_cm-1": 228, "symmetry": "E (⊥ c)", "relative_intensity": 100, "raman_active": true, "kinetic_energy": "Ti 84%"}, {"frequency_cm-1": 247, "symmetry": "B1", "relative_intensity": null, "raman_active": true, "kinetic_energy": "Ti 99%"}, {"frequency_cm-1": 249, "symmetry": "E (⊥ c)", "relative_intensity": 5, "raman_active": true, "kinetic_energy": "Ti 85%"}, {"frequency_cm-1": 252, "symmetry": "B2 (∥ c)", "relative_intensity": 29, "raman_active": true, "kinetic_energy": "Ti 85%"}, {"frequency_cm-1": 263, "symmetry": "E (⊥ c)", "relative_intensity": 4, "raman_active": true, "kinetic_energy": "Ti 79%, Sb 18%"}]}, "ground_state": {"method": "r²SCAN", "program": "dft", "energy_above_hull_meV_per_atom": 16, "magnetic_order": "none"}, "notes_on_the_results": {"notes": ["The Born charges, as means over directions and each element's atoms, are 2.46 for Ti, −3.65 for Pt, 1.61 for Bi and 2.01 for Sb. A line's dipole needn't follow from the mean Born charges, since their principal values run from 1.31 to 2.07 for Bi.", "The remaining notes are on the crystal's structure and ground state.", "Without spin–orbit coupling, a narrow gap in r²SCAN of a compound of Sb, Te, Hg or Tl can be too wide as well as too narrow."]}, "run_times": {"this_property": ["r²SCAN DFPT Γ-point phonons, permittivity and Born charges with their ground state (11 atoms, 5×5×5 k-mesh, further k-points of its own for the field's response): 1.7 min on 16 vCPUs (Intel Xeon)."]}}